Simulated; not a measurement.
{"formula": "Th2Al7", "space_group": "Pbam", "property": "optical response and colour of a metal", "method": {"name": "r²SCAN", "program": "dft", "known_error": "In our tests on 21 metals, its reflectance near 633 nm missed the measured one by 4 percentage points in the median, but by 19 to 28 in copper, TiN and AuAl₂, and in an earlier test by 38 in VN."}, "notes": ["The spectrum is that of independent particles, without local fields or spin–orbit coupling. The free electrons' damping isn't calculated, but taken as 0.1 eV. The transitions between bands are smeared by 0.1 eV, and their lifetimes, which would smooth peaks and dips, are left out.", "A reflectance is a flat surface's at normal incidence, and the colour is that of its mirror reflection in daylight. They and ε are means over polarisations. The film is free-standing and has that mean ε, and the sunlight is AM1.5G. The sphere is far smaller than the wavelength, and a value for a range is a mean over photon energy.", "The lowest plasmon is taken as the first energy at which ε₁ rises through zero with an ε₂ under 2, or under 5 if that zero is sharp. The strongest peak of energy loss can lie far higher. Over 8 eV ε₁ often grazes zero, so the plasmon can be many eV wide, and another zero could have counted. Its energy hasn't been tested against measurement."], "values": {"unscreened_plasma_energy_of_free_electrons_eV": 3.64, "least_unscreened_plasma_energy_over_polarisations_eV": 3.5, "polarisation_of_plasmon_and_onset": "none, as they are those of the mean ε", "lowest_plasmon_eV": 14.63, "interband_onset_eV": null, "reflectance_percent": {"450 nm": 70, "550 nm": 71, "633 nm": 71, "650 nm": 70}, "permittivity_at_633_nm": {"ε1": -15, "ε2": 38}, "interband_ε2": {"0.5 eV": 99, "0.75 eV": 77, "1 eV": 69, "1.25 eV": 52, "1.5 eV": 48, "2 eV": 36, "3 eV": 14, "5 eV": 7.7}, "plasmonic_quality_−ε1/ε2_at_633_nm": 0.41, "colour_CIELAB": {"L*": 88, "a*": 0, "b*": 1, "C*": 1}, "sunlight_absorbed_by_an_opaque_piece_percent": 30, "daylight_through_a_10_nm_film_percent": 12, "width_of_hyperbolic_range_eV": 0.0, "absorption_of_a_small_sphere_in_water_um2_per_um3": {"400 to 700 nm": 9.6, "700 to 1350 nm": 2.8}, "mean_interband_ε2_from_800_to_2500_nm": 67}, "structure": {"cell": {"a": 5.863, "b": 11.468, "c": 5.534}, "sites": [["Th", "4g", 0.1446, 0.147, 0], ["Al", "2b", 0, 0, 0.5], ["Al", "4h", 0.0941, 0.7499, 0.5], ["Al", "8i", 0.1481, 0.4087, 0.2388]], "relaxed_in": "r²SCAN", "starting_structure": "a calculated one from the Materials Project"}, "ground_state": {"method": "r²SCAN", "program": "dft", "energy_above_hull_meV_per_atom": 20, "magnetic_order": "none"}, "notes_on_the_results": {"notes": ["The free electrons' plasma energy is 3.64 eV (3.8 along a, 3.5 along b and 3.7 along c). The mean ε₁ first rises through zero at 0.66 eV, but with an ε₂ of 86 that is too damped to count as a plasmon. The lowest zero that is sharp, or has little loss, is the plasmon at 14.63 eV.", "The mean ε₂ of the transitions between bands is already over 1 at 0.3 eV, the lowest energy that is looked at, so no onset is given. A clear window, in which it stays under 1 just above the plasmon, is looked for only where the plasmon lies under 5 eV.", "At 633 nm, depending on the polarisation, it reflects 73% along a, 72% along b and 68% along c, a contrast of 5 points.", "The absorption of a small sphere of it in water has no strong, clear peak between 0.5 and 5 eV, but rises to 65 μm² per μm³ by 5 eV. The sphere's plasmon needs ε₁ near −3.5 and a small ε₂.", "From 0.85 eV to 1.19 eV, ε₁ is negative for one polarisation and positive for another, and that is the widest of several such stretches. But to count as hyperbolic it has to be larger in size than ε₂ in both, and no such range is 0.05 eV wide. Within that stretch it comes nearest at 0.93 eV, where ε is 0.58 + 83i along a, −8.6 + 82i along b and 5.7 + 60i along c."]}, "run_times": {"this_property": ["r²SCAN single point with independent-particle optics (18 atoms, 180 k-points, 154 empty bands): 22 min on 16 vCPUs (AMD EPYC)."]}}